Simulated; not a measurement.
{"formula": "Sr2CuF7", "space_group": "C2/c", "property": "elastic stiffness", "method": {"name": "r²SCAN, from the stresses under strains of about 1% with the atoms relaxed, at 0 K", "program": "dft", "known_error": "In our tests of r²SCAN on semiconductors and insulators without moments, the bulk modulus was typically 6% from the measured one (167 crystals), and the shear modulus 4%, mostly too high (57)."}, "notes": ["The constants are the independent ones, in Voigt's notation, with x along a and y in the plane of a and b.", "The first three moduli are a polycrystal's, as Hill's means of Reuss's and Voigt's bounds, and they give the sound speeds and the Debye temperature. The hydrostatic bulk modulus is a single crystal's, in the limit of zero pressure. The minimum conductivity is Cahill's estimate of what vibrations alone would carry in the same solid fully disordered, at high temperature, and isn't the crystal's.", "An elastically stable crystal can still have unstable vibrations.", "The remaining notes are on the crystal's structure and ground state.", "In our tests on oxides and fluorides of Cu or Ag that is beyond divalent, the gap in r²SCAN was typically 45 to 65% narrower than HSE06's, which may itself be too wide."], "caution": "Some of these results are doubtful; see the notes after them.", "values": {"bulk_modulus_GPa": 36.0, "shear_modulus_GPa": 10.9, "young_modulus_GPa": 29.8, "poisson_ratio": 0.36, "elastically_stable": true, "elastic_constants_GPa": {"C11": 90.7, "C12": 35.9, "C13": 20.7, "C22": 53.5, "C23": 16.2, "C33": 56.1, "C44": 4.4, "C55": 9.5, "C66": 19.4, "C15": 0.2, "C25": 4.8, "C35": 2.7, "C46": -6.4}, "density_g_per_cm3": 4.08, "hydrostatic_bulk_modulus_GPa": 33.6, "bulk_modulus_bounds_GPa": [33.6, 38.4], "shear_modulus_bounds_GPa": [6.7, 15.2], "universal_anisotropy_index": 6.5, "bulk_over_shear_modulus": 3.3, "young_moduli_along_x_y_z_GPa": [63.5, 36.1, 49.4], "linear_compressibilities_along_x_y_z_per_TPa": [2.46, 14.0, 13.4], "longitudinal_sound_speed_km_per_s": 3.52, "transverse_sound_speed_km_per_s": 1.64, "mean_sound_speed_km_per_s": 1.84, "debye_temperature_K": 222, "minimum_lattice_thermal_conductivity_W_per_m_K": 0.62}, "structure": {"cell": {"a": 12.108, "b": 8.027, "c": 6.413, "beta": 103.98}, "sites": [["Sr", "8f", 0.1633, 0.1568, 0.2419], ["Cu", "4e", 0, 0.7117, 0.25], ["F", "4e", 0, 0.9851, 0.25], ["F", "8f", 0.0259, 0.3001, 0.4893], ["F", "8f", 0.1463, 0.2928, 0.8744], ["F", "8f", 0.2399, 0.0878, 0.6085]], "relaxed_in": "r²SCAN", "starting_structure": "a calculated one from the Alexandria database"}, "ground_state": {"method": "r²SCAN", "program": "dft", "energy_above_hull_meV_per_atom": 77, "magnetic_order": "none"}, "notes_on_the_results": {"notes": ["The crystal is so anisotropic that its polycrystal's shear modulus, and what follows from that, is only a rough guide.", "The remaining notes are on the crystal's structure and ground state.", "The crystal's relaxation moved far from the starting structure."]}, "run_times": {"this_property": ["r²SCAN relaxation in a fixed cell for the elastic constants, 9 runs (20 atoms, 180 k-points): from 27 s (2 steps) to 62 s (5 steps) on 16 vCPUs (Intel Xeon), summing to 6.1 min.", "r²SCAN single point for the elastic constants (20 atoms, 180 k-points): 14 s on 16 vCPUs (Intel Xeon).", "Together these used 1.7 vCPU-hours."]}}